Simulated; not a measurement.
{"formula": "Pb3Se2Br2", "space_group": "C2/m", "property": "relaxed structure and formation energy", "method": {"name": "r²SCAN+rVV10", "program": "dft"}, "notes": ["A learned potential took the relaxation's first steps, and DFT finished it. No distortion of lower symmetry was looked for, except any that an order of spins or orbitals brings, so the crystal may be unstable against one.", "The values with spin–orbit coupling rest on a further run, with no atom moved. All the others leave it out. In our tests on four compounds of Pb, formation energies lay 0.12 eV per atom below measured enthalpies on average without the coupling, and 0.03 below with it.", "The hull is built from a list of measured and predicted phases of these elements, in the same method. Most of those were relaxed by a learned potential and then loosely by DFT, which in a few left the potential's cell as it was.", "Without spin–orbit coupling, which lowers free atoms of Tl, Pb, Bi and Po, the cohesive energy is too high.", "A label such as Pb1 counts that element's sites, in the structure's order.", "The formation energy is relative to fcc Pb, trigonal Se and solid Br₂.", "Our list of phases has no other structure of this formula, so none was compared.", "Without spin–orbit coupling, the gap in r²SCAN+rVV10 of a compound of Pb, Bi or Po can be far wider than the real one, as it is in PbTe and Bi₂Te₃.", "With spin–orbit coupling a gap in r²SCAN+rVV10 is usually too narrow, so it needn't be nearer the real one than the gap without."], "values": {"formation_energy_eV_per_atom": -0.792, "energy_above_hull_meV_per_atom": 42, "cohesive_energy_eV_per_atom": 3.32, "band_gap_eV": 1.45, "gap_is_direct": true, "least_direct_gap_eV": 1.45, "density_g_per_cm3": 6.75, "volume_Å3_per_atom": 33.02, "magnetic_order": "none", "formation_energy_with_spin_orbit_eV_per_atom": -0.693, "band_gap_with_spin_orbit_eV": 0.92, "least_direct_gap_with_spin_orbit_eV": 0.92, "dimensions_of_bonding": 3, "is_polar": false, "nearest_neighbours_Å": {"Pb–Se": 2.9, "Pb–Br": 3.03}, "neighbours": {"Pb1": "2 Br at 3.03 Å and 4 Se at 3.05 Å [PbBr₂Se₄ octahedron]", "Pb2": "3 Se (1 at 2.90 and 2 at 2.99 Å) and 3 Br (2 at 3.17 and 1 at 3.30 Å) [PbSe₃Br₃ octahedron, angles 86 to 93°]", "Se": "5 Pb (1 at 2.90, 2 at 2.99 and 2 at 3.05 Å)", "Br": "4 Pb (1 at 3.03, 2 at 3.17 and 1 at 3.30 Å)"}, "lowest_mixture_of_other_formulas": [{"formula": "PbSe", "space_group": "Fm-3m", "share_of_atoms": 0.571, "formation_energy_eV_per_atom": -0.669, "structure_is_from": "the Materials Project"}, {"formula": "PbBr2", "space_group": "Pnma", "share_of_atoms": 0.429, "formation_energy_eV_per_atom": -1.055, "structure_is_from": "the Materials Project"}], "energy_above_that_mixture_meV_per_atom": 42}, "measured": ["Measured on Pb3Se2Br2 (cubic): band gap 1.48 eV.", "Measured on Pb3Se2Br2 (cubic): density 7.707 g/cm³ (X-ray density)."], "structure": {"cell": {"a": 14.288, "b": 4.33, "c": 7.548, "beta": 98.07}, "sites": [["Pb", "2a", 0, 0, 0], ["Pb", "4i", 0.2492, 0, 0.7625], ["Se", "4i", 0.3685, 0, 0.1073], ["Br", "4i", 0.1146, 0, 0.3702]], "relaxed_in": "r²SCAN+rVV10", "before_relaxation": {"source": "a calculated one from the Alexandria database", "space_group": "C2/m", "cell": {"a": 14.539, "b": 4.394, "c": 8.019, "beta": 101.77}, "sites": [["Pb", "2a", 0, 0, 0], ["Pb", "4i", 0.2402, 0, 0.7707], ["Se", "4i", 0.3715, 0, 0.0989], ["Br", "4i", 0.1302, 0, 0.3535]]}}, "notes_on_the_results": {"notes": ["Through its 4 Se and 2 Br, Pb1 shares edges with 8 Pb, and corners with 6 Pb (Pb–Se/Br–Pb 176 to 177°). Through its 3 Se and 3 Br, Pb2 shares edges with 9 Pb, and corners with 3 Pb (Pb–Se/Br–Pb 176 to 177°).", "No moments survive from a start with parallel spins.", "The band gap is direct, at the zone-boundary point k = (1, 0, 0). Here k is in the reciprocal axes of the conventional cell."], "on_the_method": {"known_error": "On compounds with a large volume per atom in our tests, it missed measured formation enthalpies by 0.06 eV per atom and volumes by 1.7% on average. Its competing phases and elements may have used any of our builds. Put on one zero, their energies agreed within 0.13 meV per atom in nine of ten, but about one magnetic run in fifty ended in another state."}}, "run_times": {"relaxation_and_ground_state": ["The learned potential PET-MAD, first guess at the structure, which DFT may not use (7 atoms): 10 s on 4 vCPUs (AMD EPYC).", "r²SCAN+rVV10 single point, 2 runs (7 atoms): 10 s (24 k-points) and 12 s (36 k-points, spin-polarised) on 4 vCPUs (Intel Xeon).", "r²SCAN+rVV10 relaxation, 2 runs (7 atoms): 18 s (36 k-points, 10 steps) and 55 s (48 k-points, 8 steps) on 4 vCPUs.", "r²SCAN+rVV10 relaxation (7 atoms, 200 k-points, 2 steps): 8 s on 16 vCPUs (AMD EPYC).", "r²SCAN+rVV10 single point with band energies (7 atoms, 48 k-points, bands at 97 k-points): 7 s on 16 vCPUs (AMD EPYC).", "r²SCAN+rVV10 single point with band energies (7 atoms, 48 k-points, bands at 33 k-points): 19 s on 4 vCPUs (Intel Xeon).", "r²SCAN+rVV10+SOC single point with band energies, 2 runs (7 atoms, 24 k-points): 8 s (with a search for the band edges over many further k-points) and 14 s (bands at 8 k-points) on 16 vCPUs.", "Together these used 18 vCPU-minutes."]}}